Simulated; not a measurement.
{"property": "migration barrier of a dopant or an impurity", "host": "GaSb", "host_structure": "zinc-blende", "guest": "He", "defect": "interstitial He", "charge": 0, "unpaired_electrons": 0, "choice_of_charge": "Only this charge was tried. It needn't be the stable one at a given Fermi level.", "definition": "The highest point of the lowest path that was found on which the guest can travel without end in at least one direction, counted from the defect's lowest form (a form is a relaxed local minimum), at a fixed charge and spin. As for diffusion in equilibrium, the path needn't pass through that form, though a guest that starts there has to get out of it first. The guest may take a host atom's site while that atom stays beside it (within 3.3 Å for the lowest form, unless the path has a lower one, and about 4.7 Å on the way, or 0.3 Å more in the larger cell). It leaves out the energy to form the defect, and any trapping at others.", "method": "Plane-wave PAW DFT in our DFT code, on the host's r²SCAN lattice, with the supercell fixed and all atoms free. Forms were relaxed from many starts and joined by climbing-image elastic bands, in r²SCAN at 420 eV, in 64 sites with 2×2×2 k-points. The search then went on from its low forms and hops in 128 sites with one mean-value k-point. In all it took 44 relaxations and 10 bands in r²SCAN. r²SCAN's barrier is from single points on the deciding structures, at 520 eV with 2×2×2 k-points. HSE06's adds to each of those the change from r²SCAN to HSE06 in the 64-site cell, where both relaxed the forms and the bands. HSE06 had no search of its own. The barrier has no spin polarisation. Single points at 420 eV, with the searches' k-points, then tested the lowest form and the highest saddle against r²SCAN's triplet and, if that lay under 2.5 eV above, against a start with opposite spins. Warnings about magnetism can come from those. There is no zero-point, thermal, spin–orbit or added dispersion term.", "known_errors": "Against measured barriers of interstitials, r²SCAN missed 13 in covalent semiconductors, mostly silicon, by 0.11 eV on average (at worst 0.75 too low); 5 of H, Li and He in TiO₂, SnO₂ and In₂O₃ by 0.42 eV on average (at worst 1.15 too low); and 10 loosely measured ones, most in nitrides, by 0.43 eV on average (at worst 1.15 too low). HSE06 did about as well. None was of a halogen or in HfO₂, ZrO₂ or Al₂O₃, and a measured barrier can include trapping or be along a harder direction. The search can miss a lower form or path. A second one, with other random starts and twice the effort, moved 3 of 97 barriers by over 0.1 eV. VASP, on the same structures, came within 0.02 eV of 18 r²SCAN barriers of closed-shell defects in hosts with a gap, on average, and 0.11 at worst.", "migration_barrier_eV": {"r2SCAN": 0.58, "HSE06": 0.55}, "r2SCAN_barrier_is_for_travel": "in all three dimensions", "directions": {"about": "These are r²SCAN's as relaxed, and those by extent count from form A. Directions and planes are in the conventional cell, and stand for their equivalents, which together may span more dimensions than one path does. All but the lowest had a lighter search, and so are upper bounds.", "r2SCAN_barriers_by_extent_of_travel_eV": {"in all three dimensions": 0.6}}, "path": {"about": "Structures and energies here are r²SCAN's as relaxed, before the final single points, and energies count from form A. A letter stands for all of a form's copies by symmetry, and a hop may be taken either way. Up to five of the lowest forms are listed, with those on the path. Other atoms than those named may lie well off their sites.", "forms": {"A": {"r2SCAN_energy_eV": 0.0, "is": "He between the sites. Nearest to the guest are 4 Ga at 2.68 to 2.70 Å and 6 Sb at 3.07 to 3.09 Å."}, "B": {"r2SCAN_energy_eV": 0.17, "is": "He between the sites. Nearest to the guest are 4 Sb at 2.70 to 2.72 Å and 6 Ga at 3.04 to 3.09 Å."}}, "hops": [{"hop": 1, "between": ["A", "B"], "largest_moves": "He by 2.6 Å", "r2SCAN_energies_along_it_eV": [0.0, 0.19, 0.6, 0.5, 0.35, 0.17], "is_the_highest": true}], "a_sequence_of_hops_that_repeats": [1, 1], "at_the_highest_saddle": "Nearest to the guest are 3 Ga at 2.61 Å and 3 Sb at 2.61 to 2.62 Å."}, "r2SCAN_as_relaxed_by_sites_in_the_supercell_eV": {"64": 0.58, "128": 0.6, "64, for the larger cell's form and saddle": 0.58}, "structures": {"about": "The cells are the host's r²SCAN ones. The atoms are those within 4.5 Å of the guest, in Å from it, as r²SCAN relaxed them. The saddle needn't lie beside the lowest form.", "space_group": "F-43m (216)", "conventional_cell_ang": [[6.132, 0.0, 0.0], [0.0, 6.132, 0.0], [0.0, 0.0, 6.132]], "supercell_ang": [[0.0, 12.265, 12.265], [12.265, 0.0, 12.265], [12.265, 12.265, 0.0]], "lowest_form": ["He 0.00 0.00 0.00", "Ga -1.55 1.55 1.55", "Ga -1.55 -1.56 -1.56", "Ga 1.57 -1.56 1.55", "Ga 1.57 1.56 -1.56", "Sb -3.07 0.00 -0.01", "Sb 0.01 0.00 3.07", "Sb 0.01 3.07 -0.01", "Sb 0.01 -3.08 -0.01", "Sb 0.01 0.00 -3.08", "Sb 3.09 0.00 -0.01"], "highest_saddle": ["He 0.00 0.00 0.00", "Ga -2.38 0.75 0.75", "Ga 0.74 0.75 -2.38", "Ga 0.74 -2.38 0.75", "Sb 2.30 -0.87 -0.87", "Sb -0.88 -0.88 2.31", "Sb -0.88 2.31 -0.88", "Sb 2.21 2.21 2.21", "Ga 3.77 0.69 0.69", "Ga 0.68 3.78 0.69", "Ga 0.68 0.69 3.78", "Sb -0.81 -0.81 -3.88", "Sb -0.81 -3.88 -0.81", "Sb -3.88 -0.81 -0.81", "Ga -2.34 -2.34 -2.34"]}, "warnings_in_any_run_including_those_set_aside": {"cutoff_below_recommended": "The cutoff of 420 eV is below the recommended 700 eV.", "neb_end_point": "The first end point is at least 0.149 eV higher than another geometry on the same side of the energy maximum, so the barrier from this end point is underestimated.", "lost_moment": "An atom or the cell lost its initial magnetic moment."}, "run_times": ["a first look at one charge, with several r²SCAN relaxations side by side, in our DFT code (65 atoms): 759 s on 16 vCPUs (AMD EPYC).", "a stretch of the search, which is many r²SCAN relaxations and elastic bands, in our DFT code, 2 runs (65 to 129 atoms): 1,200 to 4,174 s each on 16 vCPUs (AMD EPYC).", "r²SCAN single point, in our DFT code, 2 runs (65 atoms): 67 to 78 s each on 16 vCPUs (AMD EPYC).", "r²SCAN single point, at the higher cutoff and on the finer mesh, in our DFT code, 3 runs (129 atoms): 163 to 240 s each on 16 vCPUs (AMD EPYC).", "relaxations in r²SCAN and then in HSE06, in our DFT code, 2 runs (65 atoms): 1,012 to 1,031 s each on 16 vCPUs (AMD EPYC).", "elastic bands in r²SCAN and then in HSE06, with their ends' relaxations, in our DFT code (65 atoms): 1,265 s on 32 vCPUs (Intel Xeon).", "HSE06 single point, in our DFT code (65 atoms): 1,220 s on 16 vCPUs (AMD EPYC).", "r²SCAN single points that test a closed shell against spin-polarised states, in our DFT code (129 atoms): 544 s on 16 vCPUs (AMD EPYC).", "r²SCAN and HSE06 single points that test a closed shell against spin-polarised states, in our DFT code, 2 runs (65 atoms): 6,311 to 6,919 s each on 16 vCPUs (AMD EPYC)."]}